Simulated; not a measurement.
{"formula": "AgSbS", "space_group": "Pnma", "property": "refractive index and optical absorption", "method": {"name": "r²SCAN+rVV10 by independent particles, moved to HSE06's gap, without excitons, local fields, phonons or spin–orbit coupling", "program": "dft", "known_error": "In our tests on 54 crystals with direct gaps over 1.2 eV, it missed the refractive index measured below the gap by 3% on average, while Abbe numbers were about a quarter too high, and absorption near the edge was often only half the measured."}, "notes": ["The onsets share the error of HSE06's gap. In our tests on 80 compounds of Cu or Ag, HSE06 missed the measured gap by 0.35 eV on average, and was usually too narrow.", "The remaining notes are on the crystal's structure and ground state.", "The ground state's two gaps alone don't show whether spin–orbit coupling has inverted the bands.", "r²SCAN+rVV10 puts Cu's and Ag's filled d levels too high, so such a compound's gap is typically 0.6 to 1.1 eV too narrow, and can close."], "caution": "Some of these results are doubtful; see the notes after them.", "structure": {"cell": {"a": 12.355, "b": 4.202, "c": 6.148}, "sites": [["Ag", "4c", 0.1781, 0.25, 0.0321], ["Sb", "4c", 0.0154, 0.25, 0.3434], ["S", "4c", 0.3327, 0.25, 0.3034]], "relaxed_in": "r²SCAN+rVV10", "starting_structure": "a calculated one from the Alexandria database"}, "values": {"refractive_index_at_long_wavelengths": 3.19, "electronic_permittivity": 10.2, "refractive_index_at_589_nm": 3.43, "refractive_index_at_589_nm_by_polarisation": {"along a": 3.28, "along b": 3.4, "along c": 3.63}, "birefringence_at_long_wavelengths": 0.135, "birefringence_at_589_nm": 0.356, "abbe_number": null, "onset_of_direct_absorption_at_1_per_μm_eV": 1.08, "onset_above_band_gap_eV": 0.32, "onset_of_direct_absorption_at_10_per_μm_eV": 1.71, "direct_absorption_at_589_nm_per_μm": 17, "efficiency_of_an_ideal_solar_cell_0.5_μm_thick_by_direct_absorption_percent": 20.5}, "ground_state": {"method": "r²SCAN+rVV10", "program": "dft", "energy_above_hull_meV_per_atom": 72, "magnetic_order": "none"}, "notes_on_the_results": {"notes": ["Every transition is moved up by 0.57 eV, which makes the least direct gap 0.86 eV, as in HSE06. The band gap in HSE06 is 0.76 eV, and without phonons nothing is absorbed between the two.", "The transition across r²SCAN+rVV10's least direct gap, at Γ, is weak: its Kane energy 2|p|²/m is 0.55 eV, as a mean over polarisations (0.00 along a, 1.7 along b and 0.00 along c). The first transition at that point whose mean Kane energy is 1 eV or more lies 0.22 eV higher.", "Some polarisation reaches 1 per μm at 0.92 eV, and at 1.09 eV all of them do, a spread of 0.17 eV. By axis, it is first reached at 1.07 eV along a, 0.92 eV along b and 1.09 eV along c.", "Up to 8 eV, the mean ε₂, smoothed, has peaks of 11 at 4.0 eV and 7.3 at 7.0 eV.", "Light of 589 nm lies above the direct gap, so the index there is the real part of a complex one, which we haven't tested and which can change fast with the wavelength. The mean index doesn't rise from 656 nm to 486, where it is 3.48 and 3.36, so it has no Abbe number.", "Sunlight (AM1.5G) offers 57.1 mA/cm² above the band gap of 0.76 eV, of which a film 500 nm thick on a mirror, with no reflection at its front, absorbs 46.9. With only the radiative loss of a perfect absorber with that gap, a film's efficiency would be 20.5%. That is as uncertain as the absorption near the edge.", "The shift exceeds the gap that it corrects, so the strength of the absorption near the edge is uncertain. If p, d or f levels of Sb form a band edge, spin–orbit coupling mixes them, which can brighten a weak or forbidden transition, though not one that parity forbids, and can shrink the spread between polarisations.", "Spin–orbit coupling, which is left out, narrows the least direct gap by 0.07 eV, and may move the onsets by as much."]}, "run_times": {"this_property": ["HSE06 single point with band energies, 2 runs (12 atoms, 64 k-points): 94 s (bands at 2 k-points) and 4.3 min (bands at 4 k-points) on 16 vCPUs.", "HSE06 single point (12 atoms, 64 k-points): 2.7 min on 16 vCPUs (AMD EPYC).", "r²SCAN+rVV10 single point with independent-particle optics, 2 runs (12 atoms, 96 k-points): 34 s (1 k-point for the optics, 16 empty bands) and 7.8 min (58 empty bands) on 4 vCPUs.", "Together these used 2.8 vCPU-hours."]}}